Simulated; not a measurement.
{"formula": "BaSiTeO6", "space_group": "P-31c", "property": "band gap", "method": {"name": "HSE06, without phonons or spin–orbit coupling, but for the values that name the coupling", "program": "dft"}, "notes": ["HSE06's band edges were sought on its k-mesh, at points where the ground state's bands lie at or near their edges, and where its own levels pointed to a narrower gap. So a place that symmetry doesn't fix is usually taken from those bands, and is only rough.", "The change that spin–orbit coupling makes to the gap is from HSE06 made self-consistent with it.", "Coordinates of k are in the reciprocal axes of the conventional cell."], "values": {"band_gap_eV": 5.33, "gap_type": "indirect", "valence_top_at": "near k = (0.3, −0.13, 0.06)", "conduction_bottom_at": "Γ", "least_direct_gap_eV": 5.49, "least_direct_gap_at": "Γ", "band_gap_with_spin_orbit_eV": 5.33, "least_direct_gap_with_spin_orbit_eV": 5.48}, "structure": {"cell": {"a": 4.981, "c": 11.694}, "sites": [["Ba", "2b", 0, 0, 0], ["Si", "2c", "1/3", "2/3", 0.25], ["Te", "2d", "2/3", "1/3", 0.25], ["O", "12i", 0.0186, 0.3964, 0.1603]], "relaxed_in": "r²SCAN", "starting_structure": "a calculated one from the Alexandria database"}, "ground_state": {"method": "r²SCAN", "program": "dft", "energy_above_hull_meV_per_atom": 18, "band_gap_eV": 4.21, "band_gap_with_spin_orbit_eV": 4.22, "magnetic_order": "none"}, "notes_on_the_results": {"on_the_method": {"known_error": "In our tests on crystals other than halides to which it gave 4 to 6 eV, HSE06 missed 14 measured band gaps by 0.4 eV on average, nearly always too narrow, and 28 edges of absorption by as much, either way."}}, "run_times": {"this_property": ["HSE06 single point with band energies, 2 runs (18 atoms, 32 k-points): 24 s (bands at 1 k-point) and 31 s (bands at 2 k-points) on 16 vCPUs (AMD EPYC).", "HSE06+SOC single point with band energies (18 atoms, 32 k-points, bands at 1 k-point): 1.9 min on 32 vCPUs (AMD EPYC).", "Together these used 75 vCPU-minutes."]}}